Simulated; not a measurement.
{"material": "amorphous Ta₀.₆Si₀.₄O₂.₃ on GaN", "family": "amorphous insulators on GaN and silicon carbide", "design": {"channel": "GaN", "host": "Ta", "guest": "Si", "share": 0.4, "nitrogen": 0}, "what": "one cell of amorphous Ta₀.₆Si₀.₄O₂.₃", "formula": "Ta18O69Si12", "method": "Quenched from the melt with the learned potential PET-MAD, which also gave the vibrations, and relaxed with its cell in r²SCAN (our DFT code). The gap with vibrations is from one snapshot, so its difference from the gap at rest is noisy. A gap is at Γ. It passes over one filled level for every 20 anions, and up to as many empty ones that are spread over fewer than ten atoms. The optical permittivity is from r²SCAN in VASP.", "check_against_measurements": {"summary": "Barriers for holes were compared with 18 photoemission values from three groups, mostly of simple oxides on GaN. A change of insulator within one group's values was 0.63 eV off, against 1.03 eV for predicting no change, but among the metal oxides alone it was hardly better than predicting no change. Barriers for electrons failed the same check (1.6 eV off, no better than no change), and oxynitrides, the interface's own dipole and the other properties are unchecked.", "properties": {"barrier for holes": {"bar": "missed, with an error in a change of 0.63 eV, where 0.5 was allowed and predicting no change gives 1.03", "least_change_taken_as_resolved": "0.65 eV"}}, "failed": {"barrier for electrons": "an error in a change of 1.63 eV, against a bar of 0.50 and 1.60 for predicting no change"}}, "known_limit": "Against 12 measured cases on GaN and SiC, ten of this method's conduction edges were within about 0.8 eV, as often high as low. MgO's was about 3 eV too low, and that of an oxide of Al and Ti 1.5 eV too high. So a change in the barrier for electrons between insulators was no better than predicting none.", "caveats": ["By our own rule, a cell is partly crystallised if its cations' strongest Bragg peak is over half a perfect crystal's. Glassy ones have 0.15 to 0.4 of it, and some lie between.", "The hybrid's gaps of these glasses can miss those of real films by about 2 eV either way. Silica's is 9.9 eV against a measured 8.9 (Afanas'ev and Stesmans, 2000), and MgO's barriers on GaN are 2.3 eV for holes and 0.1 for electrons, against a measured 1.2 and 2.8 (Supardan and colleagues, 2019)."], "quench_ps": 13.8, "partly_crystallised": false, "density_g_cm3": 5.161, "optical_permittivity_zz": 3.125, "gap_ev": {"r2scan": 4.243, "hse06": 5.321, "dielectric_dependent_pbe0": 6.757, "dielectric_dependent_pbe0_with_vibrations": 6.324}, "cations": {"Si": {"anions_around": 4.0, "median_bond_angstrom": 1.622}, "Ta": {"anions_around": 5.222, "median_bond_angstrom": 1.924}}, "largest_force_left_ev_angstrom": 0.035, "structure_from_learned_potential": {"lattice_angstrom": [[11.413, 0.0, 0.0], [0.0, 11.413, 0.0], [0.0, 0.0, 11.413]], "sites_fractional": [["Si", 0.1698, 0.584, 0.5181], ["O", 0.0592, 0.0772, 0.8445], ["O", 0.1568, 0.9433, 0.5343], ["O", 0.6693, 0.7092, 0.5614], ["Si", 0.3772, 0.1883, 0.462], ["Ta", 0.9154, 0.756, 0.7919], ["Ta", 0.5251, 0.7866, 0.5406], ["Ta", 0.8964, 0.0749, 0.8734], ["O", 0.9001, 0.5852, 0.1003], ["O", 0.1766, 0.5104, 0.91], ["O", 0.214, 0.7419, 0.7906], ["Ta", 0.915, 0.4442, 0.4632], ["O", 0.2507, 0.5502, 0.6315], ["O", 0.4776, 0.266, 0.1065], ["O", 0.0541, 0.5085, 0.5267], ["Ta", 0.9225, 0.8403, 0.2951], ["Ta", 0.4003, 0.4887, 0.4256], ["O", 0.4549, 0.1573, 0.3491], ["Si", 0.8152, 0.3592, 0.9139], ["O", 0.1083, 0.3316, 0.7514], ["O", 0.0514, 0.8506, 0.2012], ["O", 0.4725, 0.6021, 0.5062], ["O", 0.9032, 0.1614, 0.725], ["O", 0.3383, 0.2039, 0.8054], ["O", 0.8725, 0.2556, 0.19], ["Si", 0.5193, 0.5743, 0.1684], ["O", 0.3913, 0.3314, 0.4817], ["O", 0.2474, 0.5411, 0.4051], ["Ta", 0.2615, 0.593, 0.7941], ["Si", 0.0683, 0.8335, 0.5384], ["Si", 0.6302, 0.3755, 0.7257], ["O", 0.6074, 0.2037, 0.9253], ["O", 0.4926, 0.5019, 0.0507], ["O", 0.1578, 0.9548, 0.0343], ["Si", 0.1539, 0.0849, 0.5387], ["Si", 0.3706, 0.0935, 0.7197], ["O", 0.8451, 0.2239, 0.94], ["Ta", 0.194, 0.8075, 0.1027], ["O", 0.4722, 0.7072, 0.1812], ["O", 0.0059, 0.7985, 0.6625], ["Ta", 0.156, 0.1103, 0.0937], ["O", 0.2884, 0.8231, 0.2356], ["O", 0.6313, 0.4994, 0.6544], ["O", 0.0207, 0.1302, 0.5276], ["O", 0.6528, 0.1248, 0.1834], ["O", 0.7125, 0.3964, 0.0095], ["Ta", 0.3877, 0.82, 0.8374], ["O", 0.425, 0.1205, 0.5814], ["O", 0.9597, 0.0744, 0.0457], ["O", 0.1462, 0.7216, 0.502], ["O", 0.4091, 0.6377, 0.8374], ["O", 0.8076, 0.4829, 0.3428], ["Ta", 0.0395, 0.5279, 0.0125], ["O", 0.4877, 0.9447, 0.2274], ["O", 0.4264, 0.7858, 0.6636], ["Ta", 0.5982, 0.0378, 0.9137], ["Si", 0.7269, 0.6026, 0.6359], ["O", 0.1319, 0.6567, 0.0864], ["O", 0.3202, 0.803, 0.991], ["O", 0.8907, 0.899, 0.8598], ["O", 0.451, 0.8023, 0.3952], ["O", 0.7796, 0.7784, 0.2298], ["O", 0.8369, 0.552, 0.5677], ["O", 0.8586, 0.9999, 0.2562], ["O", 0.0523, 0.4037, 0.124], ["O", 0.1752, 0.2266, 0.9834], ["Ta", 0.1676, 0.2056, 0.8133], ["O", 0.3304, 0.9653, 0.7768], ["Si", 0.8978, 0.1739, 0.586], ["Si", 0.4304, 0.8211, 0.2556], ["O", 0.9602, 0.8703, 0.4545], ["Ta", 0.8141, 0.6116, 0.2324], ["O", 0.6569, 0.5774, 0.19], ["Ta", 0.4805, 0.1113, 0.1855], ["O", 0.2158, 0.1159, 0.6636], ["O", 0.7588, 0.3739, 0.7856], ["O", 0.5374, 0.8732, 0.8742], ["Ta", 0.5542, 0.3532, 0.9872], ["O", 0.8747, 0.3075, 0.5421], ["O", 0.7493, 0.0234, 0.9948], ["Ta", 0.8158, 0.1051, 0.1414], ["O", 0.4601, 0.4954, 0.2759], ["O", 0.7237, 0.0404, 0.7696], ["O", 0.0848, 0.1903, 0.2205], ["O", 0.0092, 0.367, 0.3458], ["O", 0.2412, 0.1468, 0.4445], ["O", 0.6191, 0.2572, 0.6459], ["O", 0.3026, 0.1041, 0.1612], ["Si", 0.0036, 0.3073, 0.2193], ["O", 0.7781, 0.6711, 0.7532], ["O", 0.5133, 0.0744, 0.7611], ["Ta", 0.6386, 0.0864, 0.6358], ["O", 0.5887, 0.9419, 0.5605], ["O", 0.527, 0.3912, 0.8248], ["O", 0.9415, 0.6734, 0.3289], ["O", 0.7802, 0.1013, 0.546], ["O", 0.9923, 0.6646, 0.8939], ["O", 0.4847, 0.0407, 0.0266], ["O", 0.9304, 0.4384, 0.9217]]}, "structure_after_r2scan": {"lattice_angstrom": [[12.056, -0.469, 0.198], [-0.469, 11.001, 0.02], [0.198, 0.02, 11.418]], "sites_fractional": [["Si", 0.1781, 0.5971, 0.4927], ["O", 0.0669, 0.1462, 0.879], ["O", 0.1354, 0.9582, 0.5697], ["O", 0.6735, 0.7154, 0.5525], ["Si", 0.3694, 0.1795, 0.4706], ["Ta", 0.914, 0.7641, 0.7895], ["Ta", 0.5314, 0.7795, 0.5407], ["Ta", 0.9153, 0.0998, 0.8656], ["O", 0.8786, 0.5703, 0.1042], ["O", 0.1325, 0.549, 0.89], ["O", 0.2268, 0.7333, 0.7553], ["Ta", 0.9177, 0.4688, 0.4393], ["O", 0.2576, 0.5511, 0.5961], ["O", 0.5106, 0.267, 0.1239], ["O", 0.059, 0.5245, 0.5024], ["Ta", 0.9239, 0.8203, 0.3115], ["Ta", 0.3842, 0.4884, 0.4391], ["O", 0.4578, 0.1577, 0.3661], ["Si", 0.8085, 0.3685, 0.8978], ["O", 0.2225, 0.3863, 0.775], ["O", 0.0505, 0.8426, 0.2199], ["O", 0.4812, 0.5941, 0.5101], ["O", 0.9305, 0.1739, 0.7098], ["O", 0.3551, 0.1847, 0.7927], ["O", 0.8774, 0.2276, 0.1801], ["Si", 0.5068, 0.5586, 0.179], ["O", 0.3778, 0.3267, 0.4986], ["O", 0.2559, 0.5584, 0.3817], ["Ta", 0.2468, 0.5702, 0.7725], ["Si", 0.0725, 0.8276, 0.5475], ["Si", 0.633, 0.3712, 0.7173], ["O", 0.6047, 0.1998, 0.9273], ["O", 0.4894, 0.4945, 0.0536], ["O", 0.1633, 0.9747, 0.064], ["Si", 0.1394, 0.1027, 0.5425], ["Si", 0.3984, 0.0707, 0.7219], ["O", 0.8428, 0.2341, 0.9295], ["Ta", 0.1873, 0.8101, 0.1181], ["O", 0.4644, 0.6942, 0.1943], ["O", 0.0181, 0.7608, 0.666], ["Ta", 0.2027, 0.1346, 0.1101], ["O", 0.2875, 0.8071, 0.239], ["O", 0.6416, 0.4971, 0.6427], ["O", 0.0195, 0.1394, 0.5001], ["O", 0.6577, 0.1137, 0.2125], ["O", 0.7136, 0.4085, 0.9954], ["Ta", 0.3699, 0.8007, 0.8382], ["O", 0.399, 0.0979, 0.5828], ["O", 0.909, 0.0402, 0.026], ["O", 0.161, 0.7413, 0.4894], ["O", 0.3779, 0.6166, 0.8433], ["O", 0.7856, 0.4566, 0.3438], ["Ta", 0.014, 0.5465, 0.0037], ["O", 0.481, 0.9378, 0.2382], ["O", 0.4505, 0.7764, 0.6747], ["Ta", 0.5879, 0.0241, 0.9298], ["Si", 0.7336, 0.6109, 0.6217], ["O", 0.1127, 0.6578, 0.098], ["O", 0.2881, 0.8015, 0.9863], ["O", 0.9055, 0.9276, 0.8113], ["O", 0.4403, 0.7944, 0.4083], ["O", 0.7788, 0.7568, 0.259], ["O", 0.84, 0.568, 0.5514], ["O", 0.86, 0.9752, 0.2636], ["O", 0.0312, 0.3986, 0.0864], ["O", 0.2456, 0.2355, 0.9846], ["Ta", 0.2079, 0.228, 0.8154], ["O", 0.3265, 0.9509, 0.771], ["Si", 0.9123, 0.1878, 0.5718], ["Si", 0.4206, 0.8077, 0.2685], ["O", 0.967, 0.8507, 0.4666], ["Ta", 0.7898, 0.5869, 0.2354], ["O", 0.6387, 0.5646, 0.1985], ["Ta", 0.499, 0.1115, 0.2063], ["O", 0.17, 0.1684, 0.6642], ["O", 0.7553, 0.3665, 0.7709], ["O", 0.5097, 0.8629, 0.8906], ["Ta", 0.5628, 0.354, 0.9856], ["O", 0.8959, 0.3258, 0.5318], ["O", 0.7026, 0.9916, 0.0266], ["Ta", 0.8036, 0.0714, 0.15], ["O", 0.447, 0.4766, 0.2888], ["O", 0.7284, 0.05, 0.7837], ["O", 0.0921, 0.2084, 0.1992], ["O", 0.9938, 0.3851, 0.3136], ["O", 0.2383, 0.1404, 0.4456], ["O", 0.6185, 0.2483, 0.6371], ["O", 0.3237, 0.1222, 0.1943], ["Si", 0.9967, 0.3061, 0.1961], ["O", 0.7808, 0.677, 0.7429], ["O", 0.5254, 0.0562, 0.7565], ["Ta", 0.6626, 0.0826, 0.6441], ["O", 0.5999, 0.9452, 0.5583], ["O", 0.5386, 0.3866, 0.8208], ["O", 0.9292, 0.6414, 0.3334], ["O", 0.7955, 0.1074, 0.5484], ["O", 0.969, 0.7054, 0.9212], ["O", 0.4802, 0.0436, 0.0442], ["O", 0.9148, 0.4646, 0.8936]]}, "run_times": ["r²SCAN and HSE06 on the channel's crystal in our DFT code (4 atoms): 11 s on 16 vCPUs (Intel Xeon).", "melt, quench and vibrations of the glass with PET-MAD, 6 runs (99 atoms): 1,942 to 2,043 s each on 4 vCPUs (AMD EPYC).", "r²SCAN relaxation of the glass in our DFT code, 6 runs (99 atoms): 217 to 488 s each on 16 vCPUs (AMD EPYC, Intel Xeon).", "levels of the glass in our DFT code, once with HSE06 and twice with dielectric-dependent PBE0, 6 runs (99 atoms): 219 to 528 s each on 16 vCPUs (AMD EPYC, Intel Xeon).", "melt and quench of the insulator on the channel with PET-MAD, 10 runs (286 atoms): 1,138 to 2,515 s each on 16 vCPUs (AMD EPYC).", "r²SCAN relaxation of the stack in our DFT code, 10 runs (376 atoms): 406 to 1,459 s each on 16 vCPUs (AMD EPYC, Intel Xeon)."]}